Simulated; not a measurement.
{"formula": "C14H11Cl2N", "space_group": "P2_1", "property": "electric field gradients and quadrupole couplings", "method": {"name": "r²SCAN+rVV10", "program": "dft", "known_error": "In our tests on 74 crystals, 83 quadrupole couplings of various elements lay typically 10% from the measured ones, and within 25% four times in five, though small ones can be far off."}, "notes": ["The gradients are for atoms at rest. Vzz is the tensor's principal value of largest size. A coupling is the size of eQVzz/h, for the isotope's tabulated quadrupole moment Q (Stone, IAEA, INDC(NDS)-0833, 2021). A site's number counts its element's sites in the structure's order.", "Our tests had no ²H, and no ¹⁴N in a molecule. Where water or a CH₃, NH₃ or NH₄ group turns, a measured coupling is an average, and can be far smaller.", "The remaining notes are on the crystal's structure and ground state.", "In a crystal of molecules, the gap in r²SCAN+rVV10 was typically 35 to 45% narrower than by G₀W₀ in our tests."], "values": {"sites": {"C1": {"Vzz_1e21_V_per_m2": 3.2, "asymmetry": 0.1}, "C2": {"Vzz_1e21_V_per_m2": 2.05, "asymmetry": 0.27}, "C3": {"Vzz_1e21_V_per_m2": 3.29, "asymmetry": 0.18}, "C4": {"Vzz_1e21_V_per_m2": -2.47, "asymmetry": 0.58}, "C5": {"Vzz_1e21_V_per_m2": 2.59, "asymmetry": 0.18}, "C6": {"Vzz_1e21_V_per_m2": -3.47, "asymmetry": 0.73}, "C7": {"Vzz_1e21_V_per_m2": 2.65, "asymmetry": 0.32}, "C8": {"Vzz_1e21_V_per_m2": 2.69, "asymmetry": 0.18}, "C9": {"Vzz_1e21_V_per_m2": 3.06, "asymmetry": 0.15}, "C10": {"Vzz_1e21_V_per_m2": 2.0, "asymmetry": 0.19}, "C11": {"Vzz_1e21_V_per_m2": -3.54, "asymmetry": 0.56}, "C12": {"Vzz_1e21_V_per_m2": 2.82, "asymmetry": 0.15}, "C13": {"Vzz_1e21_V_per_m2": 2.99, "asymmetry": 0.29}, "C14": {"Vzz_1e21_V_per_m2": 0.67, "asymmetry": 0.1}, "H1": {"Vzz_1e21_V_per_m2": 2.66, "asymmetry": 0.08, "isotope": "2H", "quadrupole_coupling_size_MHz": 0.184, "highest_NQR_line_MHz": 0.142}, "H2": {"Vzz_1e21_V_per_m2": 2.83, "asymmetry": 0.03, "isotope": "2H", "quadrupole_coupling_size_MHz": 0.195, "highest_NQR_line_MHz": 0.148}, "H3": {"Vzz_1e21_V_per_m2": 2.89, "asymmetry": 0.07, "isotope": "2H", "quadrupole_coupling_size_MHz": 0.2, "highest_NQR_line_MHz": 0.153}, "H4": {"Vzz_1e21_V_per_m2": 2.79, "asymmetry": 0.05, "isotope": "2H", "quadrupole_coupling_size_MHz": 0.193, "highest_NQR_line_MHz": 0.147}, "H5": {"Vzz_1e21_V_per_m2": 2.85, "asymmetry": 0.07, "isotope": "2H", "quadrupole_coupling_size_MHz": 0.197, "highest_NQR_line_MHz": 0.151}, "H6": {"Vzz_1e21_V_per_m2": 2.89, "asymmetry": 0.05, "isotope": "2H", "quadrupole_coupling_size_MHz": 0.2, "highest_NQR_line_MHz": 0.153}, "H7": {"Vzz_1e21_V_per_m2": 2.88, "asymmetry": 0.08, "isotope": "2H", "quadrupole_coupling_size_MHz": 0.199, "highest_NQR_line_MHz": 0.153}, "H8": {"Vzz_1e21_V_per_m2": 2.87, "asymmetry": 0.06, "isotope": "2H", "quadrupole_coupling_size_MHz": 0.198, "highest_NQR_line_MHz": 0.152}, "H9": {"Vzz_1e21_V_per_m2": 2.74, "asymmetry": 0.03, "isotope": "2H", "quadrupole_coupling_size_MHz": 0.19, "highest_NQR_line_MHz": 0.143}, "H10": {"Vzz_1e21_V_per_m2": 2.83, "asymmetry": 0.04, "isotope": "2H", "quadrupole_coupling_size_MHz": 0.195, "highest_NQR_line_MHz": 0.149}, "H11": {"Vzz_1e21_V_per_m2": 2.79, "asymmetry": 0.03, "isotope": "2H", "quadrupole_coupling_size_MHz": 0.193, "highest_NQR_line_MHz": 0.146}, "N": {"Vzz_1e21_V_per_m2": -9.51, "asymmetry": 0.24, "isotope": "14N", "quadrupole_coupling_size_MHz": 4.7, "highest_NQR_line_MHz": 3.81}, "Cl1": {"Vzz_1e21_V_per_m2": 34.9, "asymmetry": 0.14, "Vzz_axis": "towards a neighbouring C", "isotope": "35Cl", "quadrupole_coupling_size_MHz": 68.9, "highest_NQR_line_MHz": 34.5}, "Cl2": {"Vzz_1e21_V_per_m2": 35.0, "asymmetry": 0.14, "Vzz_axis": "towards a neighbouring C", "isotope": "35Cl", "quadrupole_coupling_size_MHz": 69.1, "highest_NQR_line_MHz": 34.7}}}, "structure": {"cell": {"a": 9.984, "b": 4.656, "c": 12.555, "beta": 97.47}, "sites": [["C", "2a", 0.0137, 0, 0.248], ["C", "2a", 0.0864, 0.7108, 0.7951], ["C", "2a", 0.1006, 0.7975, 0.903], ["C", "2a", 0.1784, 0.6556, 0.2377], ["C", "2a", 0.1751, 0.5367, 0.3401], ["C", "2a", 0.1717, 0.8425, 0.7292], ["C", "2a", 0.1946, 1.0008, 0.9435], ["C", "2a", 0.2722, 0.3407, 0.3823], ["C", "2a", 0.279, 0.5611, 0.1785], ["C", "2a", 0.2693, 0.0416, 0.768], ["C", "2a", 0.2798, 0.1174, 0.8756], ["C", "2a", 0.3759, 0.3649, 0.2213], ["C", "2a", 0.3754, 0.2529, 0.3243], ["C", "2a", 0.4798, 0.0407, 0.3704], ["H", "2a", 0.0247, 0.9735, 0.3351], ["H", "2a", 0.0348, 0.7022, 0.9556], ["H", "2a", 0.0937, 0.59, 0.3859], ["H", "2a", 0.202, 0.0663, 0.0269], ["H", "2a", 0.267, 0.2507, 0.4615], ["H", "2a", 0.2816, 0.6462, 0.0985], ["H", "2a", 0.3357, 0.1336, 0.7156], ["H", "2a", 0.4537, 0.2977, 0.1738], ["H", "2a", 0.4383, 0.8228, 0.3665], ["H", "2a", 0.4335, 0.5435, 0.6742], ["H", "2a", 0.5157, 0.0873, 0.4546], ["N", "2a", 0.0856, 0.8575, 0.189], ["Cl", "2a", 0.1608, 0.7593, 0.593], ["Cl", "2a", 0.4024, 0.3632, 0.9253]], "relaxed_in": "r²SCAN+rVV10", "starting_structure": "a measured one from the Crystallography Open Database"}, "ground_state": {"method": "r²SCAN+rVV10", "program": "dft", "energy_above_hull_meV_per_atom": 238, "magnetic_order": "none"}, "notes_on_the_results": {"notes": ["By Löwdin's projections, Cl1's p orbital along the axis of Vzz holds 1.28 electrons, and the two across it 1.93 each on average; Cl2's p orbital along the axis of Vzz holds 1.27 electrons, and the two across it 1.93 each on average. These counts move charge from anions to cations, so they compare only between sites with like neighbours, and to about 0.03 electron. In our tests such counts followed large changes of a gradient, but not always those of about 10%.", "The remaining notes are on the crystal's structure and ground state.", "Its volume ends 7% smaller than in the measured structure from which it began. The calculation leaves out thermal and zero-point expansion."]}, "run_times": {"this_property": ["r²SCAN+rVV10 single point with electric field gradients (56 atoms, 72 k-points): 34 s on 16 vCPUs (AMD EPYC).", "r²SCAN+rVV10 single point (56 atoms, 72 k-points): 27 s on 16 vCPUs (AMD EPYC).", "Together these used 16 vCPU-minutes."]}}